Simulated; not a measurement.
{"material": "amorphous SiO₂/largely crystalline HfO₂ with an oxide layer of 50% Ge and 50% Ti", "family": "dipole layers between amorphous silica and largely crystalline hafnia", "design": {"dopant": "Ge", "codopant": "Ti", "share": 50}, "added_cations_1e14_per_cm2": {"Ge": 3.63, "Ti": 3.63}, "method": "Learned potentials made this structure. NEP89 quenched the two films, and PET-MAD relaxed them, and then, with every mass set to 25 u, melted the middle of the stack at 5000 K, held it at 3200 K for 4.5 ps, cooled it to 1400 K in 9 ps and then to 100 K, and relaxed it. r²SCAN at 500 eV (PAW, Γ point, dipole correction) then relaxed it for up to 12 steps, towards 0.12 eV/Å. Atoms tagged 0 stayed where the potentials put them, and those tagged 2 moved as one body. The undoped stacks' and crystalline oxides' values were calculated beforehand in the DFT code, with the same PAW files. A threshold shift is the vacuum step of a blank, which is the same stack with a layer of HfO₂, less this stack's.", "check_against_measurements": "This method missed its check: for six elements, differences between mean shifts were 0.32 V off, where 0.25 was allowed and predicting no change gives 0.44. That supports a large change's direction, and not its size. The other quantities are unchecked. No measured shift was compared for Ge. Measured with Ti alone, in other stacks: about +0.25 V for 1 nm of its oxide (Maeng et al., Applied Physics Letters 96, 082905, 2010).", "limits": "There is no silicon channel, gate metal or fixed charge, and the layer was put at the interface by hand. The potentials have no explicit long-range electrostatics. PET-MAD's energies favour large dipoles more than r²SCAN's do, so it probably exaggerates differences between layers. The slab's free faces can set its gap. The melt's height is fixed by an assumed volume for each oxide, which the added thickness mostly repeats.", "note": "This is one small glass. Its step scatters from glass to glass by 0.6 to 1.2 V, depending on the layer, so only the mean of many is a prediction. A state's shares are as the DFT code divides it among the atoms, and another division would give other shares.", "zero_of_the_shifts": "The blank only adds HfO₂ to HfO₂, which should shift nothing, yet its vacuum step lies 0.26 ± 0.05 V from that of the stack with no layer, for an unknown cause. So the zero of these shifts is unsure by about that much, and those from the blank were mostly more negative than the measured ones. This layer's mean shift is negative from the blank and positive from the stack with no layer, so the calculation doesn't show which way it moves a threshold.", "threshold_shift_of_all_cells_V": {"mean": -0.12, "standard_error": 0.07, "cells": 124, "mean_from_the_stack_with_no_layer": 0.134}, "r2SCAN": {"vacuum_step_hafnia_less_silica_eV": -1.185, "slab_gap_eV": 3.119, "highest_filled_state_shares": {"Si": 0.02, "O": 0.95, "Hf": 0.02, "Ti": 0.0, "Ge": 0.0}, "lowest_empty_state_shares": {"Si": 0.01, "O": 0.19, "Hf": 0.01, "Ti": 0.78, "Ge": 0.01}, "threshold_shift_V": -0.907, "largest_force_left_eV_per_angstrom": 0.051, "dopants": {"Ge": {"effective_coordination_number": 3.97, "oxygen_bond_angstrom": 1.748, "share_of_its_oxygens_on_Si": 0.57, "share_of_its_oxygens_on_Hf": 0.14}, "Ti": {"effective_coordination_number": 4.5, "oxygen_bond_angstrom": 1.879, "share_of_its_oxygens_on_Si": 0.18, "share_of_its_oxygens_on_Hf": 0.59}}, "Si_O_Si_bridges": 41, "oxygens_on_one_Si": 14, "O_O_bonds": 0}, "structure_from_the_learned_potentials": {"cell_angstrom": [10.5, 10.5, 29.0], "elements": "Si O Si Si Si O O O O Si O O Si O O O O O Si O O Si O O Si Si O Si O Si O O O O Si O O Si O Si O O O Si Si O Si Si Si O Si O O O Si O O O O O O O O Si O O O O O Si O O O Hf Hf Hf Hf Hf Hf O Hf O Hf O O O O O Hf Hf O O O O Hf O O O Hf O O O O O Hf O O O O Hf Hf Hf Hf O O O O O O O O Hf O Hf O O O Hf O O O O Hf O O O O Hf O Hf O O Hf O O Ti O Ge O O O Ge O Ge O Ge O Ti O Ti O O O Ti O O O O", "tags": "111101100011101111100011001001100010010001111001001111000110010000110111121221211111212122211222211112121211212212112211112112211122112222221222111111111111111111111111", "positions_angstrom": [[9.342, 6.965, 12.18], [0.235, 6.285, 12.73], [3.987, 6.297, 11.526], [2.784, 7.957, 9.365], [8.864, 7.868, 6.347], [9.993, 2.274, 12.034], [2.954, 7.492, 10.963], [5.533, 2.681, 6.684], [7.373, 4.471, 6.044], [2.384, 2.802, 8.9], [1.893, 0.354, 16.44], [9.193, 3.921, 10.226], [5.729, 2.954, 14.522], [10.433, 10.126, 8.575], [3.318, 9.502, 9.408], [8.412, 0.828, 9.769], [9.416, 7.382, 10.575], [3.363, 1.711, 9.696], [8.178, 7.524, 9.464], [9.747, 3.645, 5.396], [7.304, 3.575, 8.489], [9.928, 2.061, 5.776], [6.262, 4.231, 13.663], [1.029, 4.394, 11.233], [4.35, 5.27, 8.804], [6.373, 3.944, 7.195], [5.626, 0.268, 10.289], [0.784, 9.171, 7.563], [3.167, 4.187, 8.685], [1.384, 5.146, 12.585], [8.057, 5.984, 12.391], [6.188, 0.344, 5.666], [8.029, 0.079, 7.511], [1.421, 7.861, 8.249], [0.018, 3.217, 10.815], [2.064, 2.247, 7.437], [4.922, 0.519, 8.018], [3.789, 10.492, 14.031], [10.311, 8.581, 6.426], [8.949, 4.845, 6.177], [3.718, 6.763, 8.884], [1.425, 3.983, 13.759], [9.103, 8.285, 13.072], [8.435, 4.612, 9.013], [4.247, 0.364, 9.443], [1.906, 10.106, 6.88], [2.13, 1.106, 6.303], [6.436, 0.204, 13.312], [5.07, 1.144, 6.518], [5.334, 5.141, 7.536], [7.201, 10.384, 10.426], [7.332, 8.802, 10.005], [3.398, 8.99, 14.508], [7.649, 5.97, 9.46], [7.746, 10.481, 5.905], [3.649, 1.097, 5.72], [9.071, 6.394, 5.672], [4.7, 5.259, 10.429], [4.499, 0.461, 15.432], [9.815, 1.931, 7.405], [0.899, 1.515, 5.305], [4.858, 0.203, 12.84], [9.45, 4.824, 7.734], [9.256, 0.728, 8.344], [8.181, 7.773, 7.832], [7.981, 8.925, 5.466], [4.171, 2.786, 13.966], [3.511, 5.249, 15.199], [8.751, 1.072, 5.188], [1.207, 0.45, 14.964], [7.41, 0.086, 12.018], [0.934, 2.583, 9.639], [1.863, 9.096, 20.015], [7.117, 9.209, 23.383], [3.613, 9.469, 16.475], [8.867, 6.625, 22.284], [5.365, 1.373, 22.281], [3.469, 4.723, 19.572], [5.365, 6.622, 22.285], [3.663, 3.195, 18.166], [7.076, 5.041, 19.618], [2.332, 0.741, 13.812], [8.826, 2.394, 18.486], [8.46, 8.444, 15.914], [1.864, 0.004, 23.752], [1.602, 3.715, 19.39], [0.12, 5.216, 21.805], [0.061, 6.378, 18.274], [0.116, 9.212, 23.384], [1.865, 6.623, 22.288], [0.113, 10.466, 21.799], [8.855, 1.144, 20.169], [1.872, 6.261, 20.2], [3.614, 10.461, 21.797], [0.116, 3.959, 23.386], [7.117, 2.486, 21.993], [1.864, 2.81, 23.809], [5.288, 6.4, 19.965], [8.888, 7.73, 18.553], [0.468, 9.52, 14.745], [8.818, 6.417, 20.157], [8.867, 8.06, 23.811], [0.16, 1.713, 14.824], [5.365, 0.002, 23.754], [7.154, 10.336, 19.706], [0.117, 7.742, 21.993], [8.63, 0.3, 14.251], [1.959, 3.062, 16.113], [8.864, 0.002, 23.758], [3.72, 10.119, 19.781], [8.867, 1.374, 22.283], [3.616, 9.209, 23.382], [0.143, 10.29, 19.686], [1.866, 8.063, 23.812], [7.228, 1.127, 18.111], [6.52, 9.352, 14.212], [7.118, 10.459, 21.798], [3.615, 7.735, 21.996], [5.516, 9.048, 20.03], [8.91, 9.138, 20.006], [3.742, 8.471, 18.435], [5.572, 2.469, 18.117], [0.116, 2.494, 21.991], [2.096, 1.915, 18.015], [0.676, 5.474, 15.735], [7.117, 7.736, 21.994], [8.863, 5.252, 23.755], [1.74, 7.641, 18.623], [0.11, 8.876, 18.191], [5.364, 3.884, 19.736], [5.366, 2.81, 23.808], [3.612, 5.209, 21.802], [0.111, 5.002, 19.721], [5.391, 1.107, 20.074], [7.114, 5.21, 21.8], [3.615, 2.486, 21.994], [5.364, 5.251, 23.758], [3.615, 3.958, 23.385], [8.868, 2.81, 23.811], [1.863, 1.375, 22.28], [2.033, 1.078, 19.99], [5.366, 8.061, 23.808], [7.116, 3.958, 23.383], [1.866, 5.253, 23.764], [9.042, 3.545, 14.502], [0.083, 3.73, 15.596], [5.264, 6.748, 12.438], [6.55, 5.891, 13.293], [3.795, 0.602, 18.009], [8.957, 3.862, 19.878], [7.178, 8.894, 18.26], [9.286, 9.218, 14.521], [2.937, 5.559, 12.526], [2.911, 3.664, 14.733], [6.742, 6.575, 14.875], [6.721, 8.188, 15.484], [7.22, 3.662, 18.125], [2.287, 6.084, 16.238], [6.7, 1.754, 13.88], [5.658, 7.78, 18.636], [0.091, 1.262, 18.268], [5.686, 2.944, 16.119], [7.123, 6.493, 18.193], [9.159, 1.983, 13.664], [2.155, 7.866, 16.538], [5.387, 8.252, 16.616], [9.962, 3.543, 17.23], [2.949, 5.853, 17.958]]}, "structure_after_r2SCAN": {"cell_angstrom": [10.5, 10.5, 29.0], "elements": "Si O Si Si Si O O O O Si O O Si O O O O O Si O O Si O O Si Si O Si O Si O O O O Si O O Si O Si O O O Si Si O Si Si Si O Si O O O Si O O O O O O O O Si O O O O O Si O O O Hf Hf Hf Hf Hf Hf O Hf O Hf O O O O O Hf Hf O O O O Hf O O O Hf O O O O O Hf O O O O Hf Hf Hf Hf O O O O O O O O Hf O Hf O O O Hf O O O O Hf O O O O Hf O Hf O O Hf O O Ti O Ge O O O Ge O Ge O Ge O Ti O Ti O O O Ti O O O O", "tags": "111101100011101111100011001001100010010001111001001111000110010000110111121221211111212122211222211112121211212212112211112112211122112222221222111111111111111111111111", "positions_angstrom": [[9.52, 7.328, 12.164], [0.404, 6.613, 12.688], [4.093, 6.398, 11.471], [2.782, 7.968, 9.341], [8.864, 7.868, 6.347], [10.14, 2.538, 12.156], [2.985, 7.544, 10.938], [5.533, 2.681, 6.684], [7.373, 4.471, 6.044], [2.384, 2.802, 8.9], [2.117, 0.894, 16.538], [9.209, 3.96, 10.237], [5.9, 3.377, 14.582], [10.433, 10.126, 8.575], [3.302, 9.513, 9.365], [8.417, 0.881, 9.745], [9.529, 7.55, 10.519], [3.35, 1.701, 9.692], [8.229, 7.588, 9.477], [9.747, 3.645, 5.396], [7.304, 3.575, 8.489], [9.928, 2.061, 5.776], [6.498, 4.62, 13.709], [1.042, 4.632, 11.239], [4.35, 5.27, 8.804], [6.373, 3.944, 7.195], [5.61, 0.228, 10.287], [0.784, 9.171, 7.563], [3.167, 4.187, 8.685], [1.482, 5.412, 12.558], [8.199, 6.443, 12.488], [6.188, 0.344, 5.666], [8.029, 0.079, 7.511], [1.421, 7.861, 8.249], [0.083, 3.401, 10.856], [2.064, 2.247, 7.437], [4.922, 0.519, 8.018], [3.892, 11.018, 14.062], [10.311, 8.581, 6.426], [8.949, 4.845, 6.177], [3.718, 6.763, 8.884], [1.527, 4.371, 13.837], [9.434, 8.735, 12.963], [8.437, 4.633, 9.02], [4.241, 0.36, 9.437], [1.906, 10.106, 6.88], [2.13, 1.106, 6.303], [6.494, 0.641, 13.279], [5.07, 1.144, 6.518], [5.334, 5.141, 7.536], [7.21, 10.459, 10.439], [7.392, 8.864, 10.054], [3.566, 9.52, 14.585], [7.725, 6.018, 9.514], [7.746, 10.481, 5.905], [3.649, 1.097, 5.72], [9.071, 6.394, 5.672], [4.765, 5.298, 10.408], [4.678, 1.02, 15.411], [9.815, 1.931, 7.405], [0.899, 1.515, 5.305], [4.915, 0.708, 12.828], [9.45, 4.824, 7.734], [9.256, 0.728, 8.344], [8.181, 7.773, 7.832], [7.981, 8.925, 5.466], [4.329, 3.301, 14.044], [3.67, 5.82, 15.185], [8.751, 1.072, 5.188], [1.35, 0.944, 15.105], [7.42, 0.372, 11.984], [0.971, 2.703, 9.699], [2.144, 9.773, 20.069], [7.417, 9.913, 23.443], [3.871, 10.062, 16.534], [9.167, 7.329, 22.344], [5.665, 2.077, 22.341], [3.708, 5.381, 19.629], [5.665, 7.327, 22.345], [3.924, 3.844, 18.237], [7.349, 5.717, 19.682], [2.424, 1.248, 13.903], [9.092, 3.069, 18.562], [8.627, 8.854, 15.804], [2.164, 0.708, 23.812], [1.866, 4.384, 19.474], [0.42, 5.92, 21.865], [0.347, 7.035, 18.325], [0.416, 9.916, 23.444], [2.165, 7.327, 22.348], [0.413, 11.17, 21.86], [9.143, 1.826, 20.235], [2.162, 6.937, 20.254], [3.914, 11.165, 21.857], [0.416, 4.664, 23.446], [7.417, 3.19, 22.054], [2.164, 3.514, 23.869], [5.611, 7.117, 20.048], [9.172, 8.398, 18.632], [0.624, 10.004, 14.892], [9.119, 7.098, 20.221], [9.167, 8.765, 23.871], [0.275, 2.188, 15.03], [5.665, 0.706, 23.814], [7.446, 11.007, 19.766], [0.417, 8.446, 22.054], [8.824, 0.708, 14.174], [2.165, 3.644, 16.19], [9.164, 0.706, 23.818], [3.992, 10.792, 19.841], [9.167, 2.078, 22.343], [3.916, 9.914, 23.442], [0.424, 10.968, 19.749], [2.166, 8.767, 23.872], [7.516, 1.792, 18.18], [6.624, 9.804, 14.181], [7.418, 11.164, 21.858], [3.915, 8.44, 22.056], [5.801, 9.747, 20.087], [9.191, 9.815, 20.08], [4.019, 9.122, 18.511], [5.836, 3.123, 18.222], [0.415, 3.198, 22.051], [2.377, 2.558, 18.06], [0.909, 6.05, 15.747], [7.417, 8.44, 22.054], [9.163, 5.956, 23.815], [2.014, 8.303, 18.682], [0.376, 9.545, 18.264], [5.619, 4.595, 19.799], [5.666, 3.514, 23.868], [3.912, 5.913, 21.862], [0.381, 5.678, 19.792], [5.676, 1.809, 20.118], [7.413, 5.914, 21.86], [3.915, 3.191, 22.054], [5.664, 5.955, 23.818], [3.914, 4.662, 23.445], [9.167, 3.515, 23.871], [2.163, 2.079, 22.34], [2.331, 1.752, 20.048], [5.666, 8.765, 23.868], [7.416, 4.662, 23.443], [2.166, 5.957, 23.824], [9.235, 4.052, 14.586], [0.259, 4.312, 15.654], [5.372, 6.952, 12.31], [6.66, 6.281, 13.312], [4.073, 1.244, 18.046], [9.226, 4.543, 19.947], [7.474, 9.571, 18.309], [9.499, 9.637, 14.45], [3.076, 5.658, 12.496], [3.076, 4.22, 14.773], [6.693, 7.056, 14.859], [6.876, 8.662, 15.452], [7.473, 4.328, 18.199], [2.504, 6.696, 16.274], [6.828, 2.155, 13.898], [5.952, 8.458, 18.709], [0.37, 1.949, 18.345], [5.931, 3.427, 16.176], [7.413, 7.159, 18.256], [9.337, 2.429, 13.801], [2.403, 8.48, 16.613], [5.647, 8.845, 16.68], [10.197, 4.232, 17.313], [3.203, 6.48, 17.993]]}, "run_times": ["melt and quench of 2 cells with the learned potential PET-MAD, 64 runs (168 atoms): 2,103 to 5,665 s each on 4 vCPUs (AMD EPYC, Intel Xeon).", "r²SCAN relaxation, 126 runs (168 atoms): 106 to 608 s each on 16 vCPUs (AMD EPYC, Intel Xeon).", "HSE06 single point, 4 runs (168 atoms): 455 to 755 s each on 16 vCPUs (AMD EPYC)."]}